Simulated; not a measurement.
{"material": "amorphous ZrO₂", "defect": "electrons trapped by the film itself, singly and as a closed-shell pair", "method": "These results are calculated by density functional theory, in the hybrid HSE06 unless a key names another functional. The film is modelled by 6 periodic cells, with no surface, which were chosen from 12 for a low energy and a wide gap. First the learned potential PET-MAD-S 1.6 quenched them from the melt at about 70 K/ps, with springs to keep hot anions from pairing. r²SCAN then aged each by keeping whichever of over 100 local disturbances lowered it, and r²SCAN+rVV10 relaxed it to zero stress. Plain r²SCAN then relaxed its atoms once more. Each site is one cell, with the deepest trap that was found in it at each charge. A pair can lie elsewhere than a single carrier, or switch several bonds, so U needn't be one trap's. Our plane-wave PAW DFT code relaxed each charge at fixed volume and spin, first in r²SCAN (500 eV) from distorted starts and from the neighbouring charges' structures, and then in HSE06 (450 eV) from the best of those, at Γ. Spin–orbit coupling and zero-point motion are left out. Charged cells have Kumagai and Oba's correction, and vertical levels that of Gake et al., both in our own code, with the film's dielectric constants from perturbation theory in r²SCAN, at Γ in one to three of its cells.", "known_error": "In our tests, mostly on vacancies, H and main-group guests in oxides and nitrides, a site's thermodynamic level in HSE06 moved by 0.05 eV in VASP at the same structures (root mean square), by 0.2 in a cell four times as large, and by 0.2 with 60% more starts, which moved a mean of six sites by 0.1. Most hardly moved, and a few by 1 eV or more. Those starts moved HSE06's vertical levels by 0.4 eV, and formation energies in both HSE06 and r²SCAN by 0.2, apart from two sites in Si₃N₄. Where we compared them, HSE06's gaps of such cells lay from about 1.5 eV under measured ones (SiO₂ and AlN) to about 1 over (Nb₂O₅), so whether a level near an edge is in a real film's gap isn't settled.", "check_against_measurements": "In HSE06, eleven vertical levels in amorphous oxides were 0.9 eV from measured absorption, photoemission and detrapping energies (root mean square), which misses our bar of 0.6, though an absorption also has the attraction that these leave out. The error in a change was 1.2 eV, against 2.1 for predicting none. HSE06's thermodynamic levels in two silicate glasses failed against redox potentials in melts: under 80% of pairs were in order, and changes were worse than predicting none. A melt compensates each charge and these cells don't, and the errors follow the defect's charge, by about 1 eV for each unit.", "definitions": "A level is the Fermi level at which two relaxed charges are equal in energy, whatever barrier lies between them. A vertical level keeps the atoms of its first charge, and has no attraction between electron and hole. Each method's edges are its own highest filled and lowest empty levels of the same cell with nothing added. They can be tail states, and they and the film's own traps can lie on the miscoordinated atoms that a fast quench leaves. U is the level at which a charge gains an electron less that at which it loses one. A carrier counts as spread if under about half of it lies in a sphere of 15 atoms' volume. So small a cell can't hold a shallow, hydrogen-like state. A state with no unpaired electron is spin-restricted. Each method has its own state of each charge, which is the lowest that it found, except that one with a spread carrier has to be 0.7 eV lower to count. Charges that weren't tried can be lower, as the film itself can trap further carriers. A bond is any contact within 0.45 Å of the covalent radii's sum that no third atom bridges at over 80°. An atom's spin or share is that in its Voronoi cell.", "charges_tried": ["0", "−1", "−2"], "site": "2 of 6", "the_host_cells_atoms_by_number_of_bonds_in_r2scan": {"O": {"2": 3, "3": 43, "4": 26}, "Zr": {"5": 1, "6": 15, "7": 16, "8": 4}}, "structure_before_relaxing_made_from_the_r2scan_host": {"lattice_angstrom": [[10.861, 0.151, -0.11], [0.15, 10.76, 0.045], [-0.113, 0.045, 11.464]], "positions_angstrom": {"O1": [0.73, 4.31, 7.29], "O2": [6.19, 6.11, 2.67], "O3": [8.78, 1.59, 7.95], "O4": [4.35, 8.71, 2.46], "O5": [4.2, 3.57, 3.59], "O6": [9.13, 3.8, 9.23], "O7": [7.6, 9.47, 9.8], "O8": [1.07, 7.69, 3.89], "O9": [5.86, 8.81, 6.15], "O10": [7.68, 1.45, 10.52], "O11": [7.83, 4.8, 4.19], "O12": [6.76, 4.52, 10.33], "O13": [4.13, 9.44, 11.27], "O14": [4.54, 1.29, 11.32], "O15": [1.92, 7.58, 10.97], "O16": [0.41, 2.26, 9.18], "O17": [2.06, 2.89, 0.31], "O18": [6.11, 3.83, 1.19], "O19": [1.89, 5.22, 5.14], "O20": [6.24, 3.5, 5.52], "O21": [0.19, 0.56, 0.43], "O22": [4.6, 7.07, 7.99], "O23": [7.41, 7.14, 4.8], "O24": [0.77, 10.2, 3.79], "O25": [3.66, 10.44, 4.67], "O26": [0.07, 10.2, 6.84], "O27": [3.08, 10.4, 7.68], "O28": [3.69, 4.33, 6.91], "O29": [3.76, 1.9, 5.94], "O30": [10.2, -0.07, 9.42], "O31": [2.92, 2.02, 8.66], "O32": [1.68, 2.32, 4.25], "O33": [6.6, 6.89, 9.81], "O34": [0.8, 1.76, 6.66], "O35": [5.22, 6.02, 5.3], "O36": [10.17, 5.62, 4.28], "O37": [10.24, 1.79, 2.98], "O38": [8.07, 9.63, 7.39], "O39": [2.84, 6.3, 2.16], "O40": [9.06, 10.29, 1.9], "O41": [8.75, 6.04, 10.92], "O42": [6.71, 9.46, 3.83], "O43": [2.85, 5.44, 9.22], "O44": [2.15, 10.86, 10.16], "O45": [7.63, 2.49, 3.04], "O46": [9.8, 7.99, 6.16], "O47": [0.65, 5.04, 10.47], "O48": [8.58, 4.92, 1.79], "O49": [0.96, 8.74, 9.03], "O50": [7.55, 6.92, 7.42], "O51": [1.6, 6.89, 7.17], "O52": [6.26, 4.65, 7.89], "O53": [5.37, 1.07, 2.92], "O54": [9.03, 4.99, 6.86], "O55": [10.57, 6.73, 1.85], "O56": [10.1, 6.87, 8.51], "O57": [10.09, 3.06, 0.39], "O58": [6.09, 0.96, 6.67], "O59": [9.24, 8.35, 3.64], "O60": [0.41, 4.04, 2.4], "O61": [6.71, 10.44, 1.16], "O62": [7.72, 7.58, 1.28], "O63": [10.16, 8.82, 0.2], "O64": [8.83, 10.87, 4.72], "O65": [4.8, 6.33, 11.43], "O66": [9.67, 2.81, 5.3], "O67": [4.3, 3.73, 10.22], "O68": [3.55, 7.81, 4.91], "O69": [1.77, 8.99, 1.58], "O70": [2.76, 0.76, 2.15], "O71": [5.67, 1.89, 8.96], "O72": [5.43, 10.08, 8.53], "Zr73": [6.92, 5.76, 0.53], "Zr74": [5.48, 7.71, 4.08], "Zr75": [2.1, 3.29, 6.04], "Zr76": [3.45, 6.35, 6.39], "Zr77": [9.7, 1.86, 10.3], "Zr78": [2.2, 3.52, 9.95], "Zr79": [5.98, 2.73, 10.94], "Zr80": [10.01, 8.99, 7.95], "Zr81": [4.66, 10.47, 6.44], "Zr82": [8.51, 6.56, 3.11], "Zr83": [-0.11, 6.03, 6.3], "Zr84": [7.44, 0.43, 2.96], "Zr85": [0.94, 1.93, 1.68], "Zr86": [8.24, 5.58, 8.99], "Zr87": [4.92, 5.52, 9.45], "Zr88": [8.14, 9.26, 0.3], "Zr89": [8.09, 9.03, 5.37], "Zr90": [9.41, 3.56, 3.41], "Zr91": [4.7, 10.61, 1.38], "Zr92": [6.38, 8.25, 8.31], "Zr93": [7.22, 0.53, 8.55], "Zr94": [1.25, 6.65, 9.27], "Zr95": [5.25, 2.88, 7.09], "Zr96": [7.05, 5.39, 6.02], "Zr97": [2.51, 9.1, 3.61], "Zr98": [10.63, 8.91, 2.32], "Zr99": [10.33, 5.08, 0.46], "Zr100": [10.6, 0.93, 4.9], "Zr101": [3.9, 0.38, 9.58], "Zr102": [9.94, 3.18, 7.4], "Zr103": [0.9, 9.53, 11.03], "Zr104": [3.56, 7.54, 0.77], "Zr105": [1.12, 0.43, 8.23], "Zr106": [6.09, 3.96, 3.24], "Zr107": [1.28, 5.77, 3.23], "Zr108": [3.61, 1.68, 3.81]}}, "gap_in_hse06_ev": 5.35, "gap_in_r2scan_ev": 4.2, "levels": [{"charges": "0/−1", "above_valence_edge_in_hse06_ev": 4.64, "below_conduction_edge_in_hse06_ev": 0.71, "above_valence_edge_in_r2scan_ev": 3.81}, {"charges": "−1/−2", "above_valence_edge_in_hse06_ev": 4.77, "below_conduction_edge_in_hse06_ev": 0.58, "above_valence_edge_in_r2scan_ev": 3.97}, {"charges": "0/−2", "above_valence_edge_in_hse06_ev": 4.7, "below_conduction_edge_in_hse06_ev": 0.64, "above_valence_edge_in_r2scan_ev": 3.89}], "vertical_levels": [{"from_charge": "−1", "to_charge": "0", "above_valence_edge_in_hse06_ev": 3.44, "below_conduction_edge_in_hse06_ev": 1.91}, {"from_charge": "−1", "to_charge": "−2", "above_valence_edge_in_hse06_ev": 5.52, "below_conduction_edge_in_hse06_ev": -0.17, "notes_on_hse06": ["Here it lies within the conduction band."]}, {"from_charge": "−2", "to_charge": "−1", "above_valence_edge_in_hse06_ev": 3.94, "below_conduction_edge_in_hse06_ev": 1.41}], "u_by_charge_in_hse06_ev": {"−1": 0.14}, "states_in_hse06": [{"charge": "0", "unpaired_electrons": 0, "lowest_of_the_charges_tried_at_fermi_levels": "below 4.64 eV", "unpaired_electrons_tried_in_either_method": [0], "starts": {"HSE06": 1, "r²SCAN": 2}, "largest_force_ev_per_angstrom": 0.022, "relaxed_positions_of_atoms_that_moved_over_0.15_angstrom": {"O32": [1.77, 2.44, 4.22]}}, {"charge": "−1", "unpaired_electrons": 1, "carriers": "bound", "lowest_of_the_charges_tried_at_fermi_levels": "above 4.64 eV and below 4.77 eV", "correction_included_in_hse06_ev": 0.07, "atoms_with_most_spin": [{"atom": "Zr101", "spin": 0.3, "bonds": "O at 2.04, O at 2.07, O at 2.08, O at 2.14, O at 2.21, O at 2.31 Å"}, {"atom": "Zr81", "spin": 0.28, "bonds": "O at 2.02, O at 2.06, O at 2.08, O at 2.14, O at 2.27, O at 2.33 Å"}], "other_minima": [{"uncorrected_energy_over_this_in_hse06_ev": 0.4, "unpaired_electrons": 1}], "unpaired_electrons_tried_in_either_method": [1], "starts": {"HSE06": 6, "r²SCAN": 11}, "largest_force_ev_per_angstrom": 0.019, "relaxed_positions_of_atoms_that_moved_over_0.15_angstrom": {"O5": [4.34, 3.52, 3.49], "O7": [7.93, 9.37, 9.67], "O13": [4.1, 9.28, 11.42], "O26": [-0.1, 10.2, 6.93], "O31": [2.86, 2.23, 8.47], "O32": [1.83, 2.5, 4.27], "Zr80": [9.83, 8.98, 8.14], "Zr101": [3.89, 0.64, 9.29]}}, {"charge": "−2", "unpaired_electrons": 0, "carriers": "bound", "lowest_of_the_charges_tried_at_fermi_levels": "above 4.77 eV", "correction_included_in_hse06_ev": 0.27, "trapped_pairs": [{"what": "a pair of electrons", "mainly_on": [{"atom": "Zr101", "share": 0.24, "bonds": "O at 2.08, O at 2.09, O at 2.10, O at 2.19, O at 2.21, O at 2.28 Å"}, {"atom": "Zr81", "share": 0.24, "bonds": "O at 2.04, O at 2.08, O at 2.13, O at 2.20, O at 2.24, O at 2.34 Å"}, {"atom": "Zr95", "share": 0.12, "bonds": "O at 2.05, O at 2.07, O at 2.09, O at 2.17, O at 2.17, O at 2.31, O at 2.57 Å"}]}], "unpaired_electrons_tried_in_either_method": [0], "starts": {"HSE06": 1, "r²SCAN": 16}, "largest_force_ev_per_angstrom": 0.036, "relaxed_positions_of_atoms_that_moved_over_0.15_angstrom": {"O5": [4.31, 3.53, 3.44], "O7": [7.99, 9.35, 9.65], "O13": [4.09, 9.27, 11.43], "O26": [-0.12, 10.18, 6.91], "O31": [2.95, 2.38, 8.37], "O32": [1.8, 2.5, 4.25], "O56": [10.05, 6.91, 8.65], "O58": [6.28, 1.03, 6.63], "O71": [5.77, 2.0, 8.95], "Zr74": [5.46, 7.81, 4.21], "Zr80": [9.81, 8.97, 8.17], "Zr81": [4.7, 10.66, 6.48], "Zr101": [3.92, 0.7, 9.19]}}]}